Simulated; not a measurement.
{"formula": "Ba3P2Se8", "space_group": "P2_1/c", "property": "effective masses", "method": {"name": "r²SCAN+rVV10 without spin–orbit coupling or phonons, as the bare bands' conductivity masses, averaged over each edge's carriers at 300 K", "program": "The DFT code and BoltzTraP2 26.3.1", "known_error": "In our tests against HSE06 with spin–orbit coupling, r²SCAN's mean masses were 8% off for the electrons of 12 semiconductors and 13% off for the holes of nine, which were mostly too light."}, "notes": ["A carrier's mass is the harmonic mean over directions.", "The distance to the next band is the least at one k-point, among the states within 0.1 eV of the edge.", "Values are capped at 50 mₑ. A heavier mass is only rough, and the interpolation's noise can make it far too light.", "The remaining notes are on the crystal's structure and ground state.", "The gap in r²SCAN+rVV10 is typically 20 to 30% too narrow, by our tests."], "caution": "The crystal's structure or ground state is in some doubt; see the notes after the results.", "structure": {"cell": {"a": 18.019, "b": 6.888, "c": 12.241, "beta": 89.69}, "sites": [["Ba", "4e", 0.0783, 0.0083, 0.1478], ["Ba", "4e", 0.2545, 0.0682, 0.4719], ["Ba", "4e", 0.4231, 0.516, 0.3271], ["P", "4e", 0.1389, 0.5459, 0.3326], ["P", "4e", 0.3619, 0.0206, 0.1673], ["Se", "4e", 0.0695, 0.716, 0.8975], ["Se", "4e", 0.0908, 0.2309, 0.8927], ["Se", "4e", 0.1248, 0.5472, 0.1537], ["Se", "4e", 0.2486, 0.5856, 0.409], ["Se", "4e", 0.2513, 0.1429, 0.2005], ["Se", "4e", 0.3781, 0.7345, 0.0913], ["Se", "4e", 0.4199, 0.0098, 0.326], ["Se", "4e", 0.421, 0.2345, 0.0646]], "relaxed_in": "r²SCAN+rVV10", "starting_structure": "a calculated one from the Materials Project"}, "values": {"electron_mass_mₑ": 0.8, "electron_masses_by_direction_mₑ": {"along c": 0.5, "along b": 0.8, "along a": 2.0}, "electron_density_of_states_mass_mₑ": 0.81, "effective_density_of_conduction_states_at_300_K_per_cm3": 1.8e+19, "conduction_bottom_at": "Γ", "distance_to_the_next_conduction_band_eV": 0.18, "hole_mass_mₑ": 0.88, "hole_masses_by_direction_mₑ": {"along b": 0.4, "along c": 1.1, "along a": "over 50"}, "hole_density_of_states_mass_mₑ": 1.2, "effective_density_of_valence_states_at_300_K_per_cm3": 3.5e+19, "valence_top_at": "Γ", "distance_to_the_next_valence_band_eV": 0.07}, "ground_state": {"method": "r²SCAN+rVV10", "program": "dft", "energy_above_hull_meV_per_atom": 7, "magnetic_order": "none"}, "notes_on_the_results": {"notes": ["Holes, whose edge lies at Γ: 0.40 mₑ along b, 1.11 along c and 230 along a, with a harmonic mean of 0.88. Their density-of-states mass, with all bands and valleys, is 1.25 mₑ. At the edge's own wavevector, the next band lies 0.13 eV lower. Among the states within 0.1 eV of the edge, that vertical distance falls to about 0.07 eV.", "The remaining notes are on the crystal's structure and ground state.", "Learned potentials relaxed some other structures of this formula and put them higher, and DFT didn't calculate them, so one may still be lower."]}, "run_times": {"this_property": ["r²SCAN+rVV10 single point with band energies, 6 runs (52 atoms, 8 k-points): from 22 s (bands at 14 k-points) to 9.1 min (bands at 320 k-points) on 16 vCPUs (AMD EPYC), summing to 26 min.", "BoltzTraP2, band interpolation and Boltzmann transport (52 atoms, 11 bands, 306 irreducible k-points): 5 s on 4 vCPUs (Intel Xeon).", "Together these used 6.8 vCPU-hours."]}}